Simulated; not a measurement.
{"formula": "PtCu2Au", "space_group": "Cmmm", "property": "Bader charges", "method": {"name": "r²SCAN, with Bader's analysis of the density", "program": "our DFT code", "known_error": "In our tests on over 100 crystals, our DFT code's and VASP's mean charges of an element differed by 0.01 e in the median, and by about 0.3 e at most, in perchlorates, where our DFT code's match a calculation with all the electrons."}, "notes": ["A Bader charge is not an oxidation state: in a salt it's usually smaller, and in an alloy it also counts how the atoms share the space.", "Our own script averages the atoms' charges, and gives any maximum of the density on a bond between two like atoms of a non-metal or metalloid to those atoms.", "Electrons between the atoms, as in an electride, count as an atom's unless the density has a maximum there.", "The values leave out spin–orbit coupling."], "caution": "The crystal's structure or ground state is in some doubt; see the notes after the results.", "values": {"mean_charges_e": {"Pt": -0.48, "Cu": 0.38, "Au": -0.29}, "mean_basin_volumes_Å3": {"Pt": 17.7, "Cu": 10.4, "Au": 17.1}}, "structure": {"cell": {"a": 5.617, "b": 7.006, "c": 2.832}, "sites": [["Pt", "2a", 0, 0, 0], ["Cu", "4f", 0.25, 0.25, 0.5], ["Au", "2b", 0.5, 0, 0]], "relaxed_in": "r²SCAN", "starting_structure": "a calculated one from the Alexandria database"}, "ground_state": {"method": "r²SCAN", "program": "our DFT code", "energy_above_hull_meV_per_atom": 0, "magnetic_order": "none"}, "notes_on_the_results": {"notes": ["The remaining notes are on the crystal's structure and ground state.", "Learned potentials relaxed some other structures of this formula and put them higher, and DFT didn't calculate them, so one may still be lower."]}, "run_times": {"this_property": ["Our DFT code, r²SCAN single point with Bader charges (4 atoms, 3,744 k-points): 35 s on 4 vCPUs (AMD EPYC)."]}}